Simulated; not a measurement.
{"series": "Capture at the (-1/-2) level of Si_C in 4H-SiC, alone and with a neighbouring defect", "what_changes": "the neighbour", "about": "These values are gathered from the members' own records, and the series may have further members that aren't given here. A pair of members is compared in the methods that have both. The methods disagree on it if two put it in opposite orders, each by more than any stated margin, and it's otherwise too close to tell if one is within that margin. Signs are counted likewise. A percentage is null where the mean size is within the margin. Agreement between methods doesn't show that they're right.", "quantities": [{"quantity": "the level above the valence band, in eV", "methods_and_checks": ["DFT, in supercells of 120 to 224 sites, with the screened hybrid HSE06, r²SCAN with 1/ε∞ of exact exchange (DD-r²SCAN), the middle-range hybrid HISS and plain r²SCAN. Each has its own band edges and its own curves, along the line between the two charges' minima. A small v is a vacancy. HSE06's levels passed their lab check, missing 55 measured ones, mostly in Si, Ge and GaN, by 0.13 eV on average (10% of the gap), while HISS's and r²SCAN's failed it. HSE06's differences within a host missed by 0.14 eV, nearly their own mean size, its only three in oxides were about 0.4 eV too shallow, and no gate oxide or silicon nitride was checked."], "members": [{"member": "Si_C–O_i", "note": "It lies on the hexagonal site of C. -1 is never the stable charge.", "HSE06": 2.36, "DD-r²SCAN": 2.5, "HISS": 2.62, "r²SCAN": 2.0}, {"member": "Mg_Si–Si_C", "note": "It lies on the quasi-cubic site of C and the quasi-cubic site of Si. Its own record has further notes.", "HSE06": 2.37, "DD-r²SCAN": 2.55, "HISS": 2.72, "r²SCAN": 2.02}], "agreement": {"margin": 0.03, "all methods": {"on_each_member's_sign": {"agree": 2, "disagree": 0}, "on_each_pair's_order": {"agree": 0, "disagree": 0, "too_close_to_tell": 1}}, "DD-r²SCAN against HSE06": {"on_each_member's_sign": {"agree": 2, "disagree": 0}, "on_each_pair's_order": {"agree": 0, "disagree": 0, "too_close_to_tell": 1}, "mean_difference": 0.16, "mean_absolute_difference_as_percent_of_the_mean_size": 6.8, "mean_absolute_difference_in_changes_between_members_as_percent_of_their_mean_size": null}, "HISS against HSE06": {"on_each_member's_sign": {"agree": 2, "disagree": 0}, "on_each_pair's_order": {"agree": 0, "disagree": 0, "too_close_to_tell": 1}, "mean_difference": 0.305, "mean_absolute_difference_as_percent_of_the_mean_size": 12.9, "mean_absolute_difference_in_changes_between_members_as_percent_of_their_mean_size": null}, "r²SCAN against HSE06": {"on_each_member's_sign": {"agree": 2, "disagree": 0}, "on_each_pair's_order": {"agree": 0, "disagree": 0, "too_close_to_tell": 1}, "mean_difference": -0.355, "mean_absolute_difference_as_percent_of_the_mean_size": 15.0, "mean_absolute_difference_in_changes_between_members_as_percent_of_their_mean_size": null}}}, {"quantity": "the mean of the two charges' relaxation energies, in eV", "methods_and_checks": ["DFT, in supercells of 120 to 224 sites, with the screened hybrid HSE06, r²SCAN with 1/ε∞ of exact exchange (DD-r²SCAN), the middle-range hybrid HISS and plain r²SCAN. Each has its own band edges and its own curves, along the line between the two charges' minima. A small v is a vacancy. These missed their lab check: 20 in HSE06, mostly in GaN, were too large by 0.17 eV on average (53% of their mean), as an offset and not a factor, though changes within a host were good to 28%."], "members": [{"member": "Si_C–O_i", "note": "It lies on the hexagonal site of C. -1 is never the stable charge.", "HSE06": 0.74, "DD-r²SCAN": 0.77, "HISS": 0.88, "r²SCAN": 0.67}, {"member": "Mg_Si–Si_C", "note": "It lies on the quasi-cubic site of C and the quasi-cubic site of Si. Its own record has further notes.", "HSE06": 0.33, "DD-r²SCAN": 0.34, "HISS": 0.37, "r²SCAN": 0.3}], "agreement": {"margin": 0.03, "all methods": {"on_each_member's_sign": {"agree": 2, "disagree": 0}, "on_each_pair's_order": {"agree": 1, "disagree": 0}}, "DD-r²SCAN against HSE06": {"on_each_member's_sign": {"agree": 2, "disagree": 0}, "on_each_pair's_order": {"agree": 1, "disagree": 0}, "mean_difference": 0.02, "mean_absolute_difference_as_percent_of_the_mean_size": 3.7, "mean_absolute_difference_in_changes_between_members_as_percent_of_their_mean_size": 4.9}, "HISS against HSE06": {"on_each_member's_sign": {"agree": 2, "disagree": 0}, "on_each_pair's_order": {"agree": 1, "disagree": 0}, "mean_difference": 0.09, "mean_absolute_difference_as_percent_of_the_mean_size": 16.8, "mean_absolute_difference_in_changes_between_members_as_percent_of_their_mean_size": 24.4}, "r²SCAN against HSE06": {"on_each_member's_sign": {"agree": 2, "disagree": 0}, "on_each_pair's_order": {"agree": 1, "disagree": 0}, "mean_difference": -0.05, "mean_absolute_difference_as_percent_of_the_mean_size": 9.3, "mean_absolute_difference_in_changes_between_members_as_percent_of_their_mean_size": 9.8}}}, {"quantity": "the classical barrier to capturing an electron, in eV, where the level is in the gap and the curves give one under 2.5", "methods_and_checks": ["DFT, in supercells of 120 to 224 sites, with the screened hybrid HSE06, r²SCAN with 1/ε∞ of exact exchange (DD-r²SCAN), the middle-range hybrid HISS and plain r²SCAN. Each has its own band edges and its own curves, along the line between the two charges' minima. A small v is a vacancy. These missed their lab check: half of 16 in HSE06 were 0.12 to 2.3 eV where the measured activation energy is under 0.09, so a high one doesn't show that the real capture is slow."], "members": [{"member": "Si_C–O_i", "note": "It lies on the hexagonal site of C. -1 is never the stable charge.", "HSE06": 0.0, "DD-r²SCAN": 0.03, "HISS": 0.01, "r²SCAN": 0.0}, {"member": "Mg_Si–Si_C", "note": "It lies on the quasi-cubic site of C and the quasi-cubic site of Si. Its own record has further notes.", "r²SCAN": 0.07}]}]}